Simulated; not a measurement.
{"material": "amorphous SiO₂/largely crystalline HfO₂ with an oxide layer of 50% B and 50% Pa, at 3.6×10¹⁴ cations/cm²", "family": "thinner and thicker dipole layers between amorphous silica and largely crystalline hafnia", "design": {"dopant": "Pa", "codopant": "B", "share": 50, "cations": 4}, "added_cations_1e14_per_cm2": {"B": 1.81, "Pa": 1.81}, "method": "Learned potentials made this structure. NEP89 quenched the two films, and PET-MAD relaxed them, and then, with every mass set to 25 u, melted the middle of the stack at 5000 K, held it at 3200 K for 4.5 ps, cooled it to 1400 K in 9 ps and then to 100 K, and relaxed it. r²SCAN at 500 eV (PAW, Γ point, dipole correction) then relaxed it for up to 12 steps, towards 0.12 eV/Å. Atoms tagged 0 stayed where the potentials put them, and those tagged 2 moved as one body. The undoped stacks' and crystalline oxides' values were calculated beforehand in the DFT code, with the same PAW files. A threshold shift is the vacuum step of a blank, which is the same stack with a layer of HfO₂, less this stack's. The blank's layer has as many cations as this one. What HSE06 adds to the blank is taken from a blank with eight. No cell was tested for whether bonds still join the silica to the hafnia.", "check_against_measurements": "At this dose the method failed its check. With La, Al and Y, mean shifts from the blank were 0.165 V off, where predicting no shift gives 0.166, though the three came out in the measured order. From the stack with no layer, which wasn't the check's zero, they were 0.05 V off. The measured values were interpolated or scaled from other doses, and the other elements and quantities are unchecked at this one. No measured shift was compared for B. No measured shift was compared for Pa.", "limits": "There is no silicon channel, gate metal or fixed charge, and the layer was put at the interface by hand. The potentials have no explicit long-range electrostatics. PET-MAD's energies favour large dipoles more than r²SCAN's do, so it probably exaggerates differences between layers. The slab's free faces can set its gap. The melt's height is fixed by an assumed volume for each oxide, which the added thickness mostly repeats.", "note": "This is one small glass. Its step scatters from glass to glass by 0.6 to 1.2 V, depending on the layer, so only the mean of many is a prediction. A state's shares are as the DFT code divides it among the atoms, and another division would give other shares.", "zero_of_the_shifts": "The blank only adds HfO₂ to HfO₂, which should shift nothing, yet its vacuum step lies 0.21 ± 0.05 V from that of the stack with no layer, for an unknown cause. So the zero of these shifts is unsure by about that much, and those from the blank were mostly more negative than the measured ones.", "threshold_shift_of_all_cells_V": {"mean": -0.231, "standard_error": 0.065, "cells": 126, "mean_from_the_stack_with_no_layer": -0.014}, "r2SCAN": {"vacuum_step_hafnia_less_silica_eV": -0.727, "slab_gap_eV": 2.642, "highest_filled_state_shares": {"O": 0.96, "Si": 0.0, "Hf": 0.04, "Pa": 0.0, "B": 0.0}, "lowest_empty_state_shares": {"O": 0.09, "Si": 0.0, "Hf": 0.0, "Pa": 0.91, "B": 0.0}, "threshold_shift_V": -0.933, "largest_force_left_eV_per_angstrom": 0.254, "dopants": {"B": {"effective_coordination_number": 2.98, "oxygen_bond_angstrom": 1.372, "share_of_its_oxygens_on_Si": 0.83, "share_of_its_oxygens_on_Hf": 0.33}, "Pa": {"effective_coordination_number": 4.77, "oxygen_bond_angstrom": 2.11, "share_of_its_oxygens_on_Si": 0.44, "share_of_its_oxygens_on_Hf": 0.44}}, "Si_O_Si_bridges": 41, "oxygens_on_one_Si": 14, "O_O_bonds": 0}, "structure_from_the_learned_potentials": {"cell_angstrom": [10.5, 10.5, 28.0], "elements": "O Si O O O O Si O O O Si O O O Si O O Si O Si O Si O O O Si O Si Si O Si Si O O O O Si O O O O O Si O O O O O Si Si Si Si O O O O O O O O Si O O Si Si Si O O Si O Si O O Hf O Hf Hf Hf Hf O Hf O Hf Hf O O Hf O Hf O Hf O Hf O O Hf O O O Hf O Hf O O O O O O O O O O Hf O O O O O O O O O O O Hf Hf Hf O Hf O O Hf O O O O Hf O Hf O Hf O O O O Pa B O O O B O Pa O O O", "tags": "010100001001101001000101011101000010001111011110110101011011111010010011112211221221121212112222111112212221122121222111122212211112121112222121111111111111", "positions_angstrom": [[2.121, 7.28, 5.204], [6.272, 7.278, 11.797], [10.264, 1.556, 7.939], [4.206, 8.803, 14.715], [2.691, 8.242, 7.694], [8.355, 8.876, 6.759], [4.831, 10.38, 6.088], [0.05, 10.174, 5.979], [6.272, 8.581, 10.851], [6.27, 8.581, 8.327], [0.687, 0.964, 6.716], [2.131, 8.953, 11.511], [1.372, 2.614, 9.938], [10.127, 7.461, 5.576], [1.315, 7.528, 11.363], [0.096, 8.623, 7.991], [5.405, 4.219, 6.354], [5.89, 4.796, 9.877], [1.073, 3.748, 7.544], [0.381, 2.865, 8.699], [3.674, 9.359, 5.51], [7.734, 1.125, 11.142], [3.021, 3.514, 5.681], [8.649, 9.129, 9.634], [0.8, 4.905, 5.22], [2.049, 4.304, 16.023], [1.688, 4.797, 14.532], [3.292, 10.238, 14.618], [0.868, 6.426, 5.788], [3.486, 3.489, 15.98], [1.425, 3.586, 5.969], [3.498, 0.993, 8.311], [4.831, 1.484, 5.614], [4.603, 10.494, 7.681], [7.747, 7.22, 12.476], [6.742, 6.724, 6.597], [9.913, 8.779, 6.529], [4.023, 2.496, 7.913], [3.086, 0.487, 9.87], [0.63, 3.769, 12.3], [9.998, 5.834, 13.48], [8.271, 2.638, 10.962], [6.857, 8.356, 6.841], [3.04, 3.172, 11.94], [1.799, 6.277, 12.304], [9.788, 3.87, 9.242], [7.377, 4.495, 9.35], [1.055, 6.288, 7.407], [0.942, 5.142, 13.157], [8.602, 4.058, 10.264], [1.317, 7.613, 8.297], [9.177, 6.525, 12.243], [0.813, 2.128, 5.566], [10.209, 7.67, 11.667], [2.126, 0.716, 7.458], [4.015, 0.742, 13.566], [1.5, 1.07, 11.903], [6.137, 9.443, 5.845], [6.879, 0.439, 9.878], [1.487, 7.132, 9.812], [1.787, 10.397, 10.807], [0.744, 9.993, 16.727], [0.799, 3.378, 16.641], [5.452, 5.758, 6.968], [7.005, 9.307, 9.614], [3.242, 7.932, 6.176], [4.287, 6.706, 6.361], [5.908, 5.896, 11.072], [4.372, 2.923, 6.37], [5.309, 5.519, 8.574], [1.572, 2.674, 11.554], [8.942, 5.285, 11.241], [5.64, 1.939, 17.85], [9.345, 2.248, 16.02], [2.601, 3.386, 20.774], [4.351, 4.8, 21.26], [0.775, 2.823, 18.699], [8.522, 7.124, 15.969], [4.351, 10.048, 21.274], [6.105, 5.912, 20.98], [4.178, 3.171, 17.849], [9.6, 3.382, 20.778], [0.851, 4.798, 21.26], [2.668, 6.62, 18.686], [3.352, 0.261, 16.147], [2.6, 0.66, 20.978], [9.763, 6.432, 18.715], [4.35, 8.674, 22.746], [9.599, 10.12, 18.095], [7.847, 3.425, 22.733], [4.876, 8.034, 16.738], [7.665, 3.092, 15.467], [9.602, 2.132, 22.362], [2.6, 8.634, 20.79], [4.347, 3.428, 22.731], [0.852, 10.046, 21.274], [9.639, 5.795, 16.846], [8.85, 0.303, 16.314], [0.728, 4.77, 19.128], [10.478, 10.055, 14.914], [5.106, 7.54, 12.878], [7.853, 4.798, 21.264], [0.85, 6.232, 22.791], [7.967, 5.403, 19.187], [4.351, 0.989, 22.791], [6.098, 3.388, 20.776], [6.098, 8.636, 20.791], [9.074, 8.151, 17.775], [5.303, 3.401, 10.445], [0.852, 0.988, 22.792], [0.854, 3.427, 22.731], [7.871, 10.304, 19.152], [2.601, 7.379, 22.37], [2.926, 8.297, 17.401], [7.856, 6.232, 22.794], [9.601, 0.655, 20.983], [6.103, 0.66, 20.98], [0.842, 10.445, 19.152], [2.408, 5.492, 17.072], [5.99, 9.59, 16.889], [10.237, 1.497, 14.487], [9.602, 5.91, 20.976], [9.599, 8.632, 20.789], [4.351, 6.233, 22.79], [6.035, 0.175, 18.491], [7.85, 10.046, 21.276], [6.101, 2.136, 22.361], [4.22, 4.795, 19.145], [2.475, 10.245, 17.887], [9.37, 8.421, 14.766], [4.694, 7.226, 18.632], [2.602, 2.137, 22.36], [4.212, 10.182, 19.095], [2.6, 5.912, 20.975], [9.697, 1.895, 18.059], [6.668, 6.94, 17.029], [6.109, 5.791, 18.629], [7.851, 0.987, 22.796], [9.602, 7.378, 22.37], [0.851, 8.674, 22.746], [6.103, 7.381, 22.371], [0.94, 7.389, 19.026], [7.846, 8.672, 22.747], [5.516, 3.651, 13.296], [7.55, 5.835, 14.727], [4.816, 2.082, 12.092], [4.674, 7.616, 14.14], [2.541, 1.986, 18.256], [5.778, 4.432, 17.216], [6.708, 1.125, 12.373], [9.552, 9.912, 10.328], [9.066, 0.211, 11.345], [6.12, 4.482, 15.08], [4.799, 6.638, 15.085], [1.812, 9.787, 14.193], [0.396, 10.034, 10.031]]}, "structure_after_r2SCAN": {"cell_angstrom": [10.5, 10.5, 28.0], "elements": "O Si O O O O Si O O O Si O O O Si O O Si O Si O Si O O O Si O Si Si O Si Si O O O O Si O O O O O Si O O O O O Si Si Si Si O O O O O O O O Si O O Si Si Si O O Si O Si O O Hf O Hf Hf Hf Hf O Hf O Hf Hf O O Hf O Hf O Hf O Hf O O Hf O O O Hf O Hf O O O O O O O O O O Hf O O O O O O O O O O O Hf Hf Hf O Hf O O Hf O O O O Hf O Hf O Hf O O O O Pa B O O O B O Pa O O O", "tags": "010100001001101001000101011101000010001111011110110101011011111010010011112211221221121212112222111112212221122121222111122212211112121112222121111111111111", "positions_angstrom": [[2.121, 7.28, 5.204], [6.343, 7.556, 11.828], [10.264, 1.556, 7.939], [4.657, 9.348, 14.959], [2.691, 8.242, 7.694], [8.355, 8.876, 6.759], [4.831, 10.38, 6.088], [0.05, 10.174, 5.979], [6.457, 8.86, 10.903], [6.27, 8.581, 8.327], [0.687, 0.964, 6.716], [2.17, 9.044, 11.557], [1.261, 2.772, 10.036], [10.127, 7.461, 5.576], [1.378, 7.617, 11.381], [0.096, 8.623, 7.991], [5.405, 4.219, 6.354], [5.909, 5.186, 10.014], [1.073, 3.748, 7.544], [0.381, 2.865, 8.699], [3.674, 9.359, 5.51], [7.66, 1.333, 10.902], [3.021, 3.514, 5.681], [8.693, 9.26, 9.569], [0.8, 4.905, 5.22], [2.293, 4.814, 16.237], [1.841, 5.162, 14.718], [3.742, 10.775, 14.986], [0.868, 6.426, 5.788], [3.664, 3.928, 16.231], [1.425, 3.586, 5.969], [3.498, 0.993, 8.311], [4.831, 1.484, 5.614], [4.603, 10.494, 7.681], [7.814, 7.025, 12.277], [6.742, 6.724, 6.597], [9.913, 8.779, 6.529], [4.023, 2.496, 7.913], [3.041, 0.532, 9.837], [0.96, 3.843, 12.535], [10.104, 5.909, 13.514], [8.101, 2.896, 10.88], [6.857, 8.356, 6.841], [3.244, 3.048, 11.823], [1.902, 6.401, 12.348], [9.598, 3.785, 9.014], [7.479, 5.158, 9.663], [1.055, 6.288, 7.407], [1.102, 5.293, 13.284], [8.674, 4.256, 10.21], [1.317, 7.613, 8.297], [9.343, 6.521, 12.198], [0.813, 2.128, 5.566], [10.279, 7.764, 11.7], [2.126, 0.716, 7.458], [4.433, 1.377, 14.02], [1.508, 1.128, 11.941], [6.137, 9.443, 5.845], [6.913, 0.592, 9.612], [1.519, 7.196, 9.829], [1.812, 10.471, 10.827], [1.1, 10.576, 17.046], [1.077, 3.947, 16.988], [5.452, 5.758, 6.968], [7.053, 9.443, 9.524], [3.242, 7.932, 6.176], [4.287, 6.706, 6.361], [5.559, 6.384, 11.055], [4.372, 2.923, 6.37], [5.309, 5.519, 8.574], [1.689, 2.724, 11.617], [9.466, 5.25, 11.197], [5.94, 2.311, 18.083], [9.761, 2.848, 16.34], [2.911, 3.874, 21.074], [4.662, 5.288, 21.56], [1.145, 3.366, 19.036], [8.89, 7.909, 16.342], [4.661, 10.535, 21.573], [6.416, 6.4, 21.279], [4.488, 3.564, 18.006], [9.91, 3.87, 21.078], [1.161, 5.285, 21.56], [2.913, 7.004, 18.936], [3.796, 0.707, 16.539], [2.911, 1.148, 21.277], [10.021, 7.096, 19.087], [4.66, 9.161, 23.045], [9.915, 10.788, 18.407], [8.157, 3.912, 23.032], [5.159, 8.44, 17.023], [8.261, 3.972, 15.746], [9.912, 2.619, 22.662], [2.91, 9.122, 21.09], [4.658, 3.916, 23.03], [1.162, 10.534, 21.573], [9.94, 6.522, 17.185], [9.206, 0.917, 16.594], [1.148, 5.33, 19.417], [10.937, 10.669, 15.209], [5.456, 8.022, 13.097], [8.163, 5.286, 21.563], [1.161, 6.72, 23.09], [8.265, 5.907, 19.472], [4.662, 1.477, 23.09], [6.408, 3.876, 21.076], [6.409, 9.123, 21.09], [9.307, 8.803, 18.177], [5.497, 3.802, 10.725], [1.162, 1.476, 23.091], [1.164, 3.914, 23.03], [8.194, 10.884, 19.469], [2.912, 7.867, 22.669], [3.256, 8.763, 17.714], [8.167, 6.72, 23.093], [9.911, 1.143, 21.282], [6.413, 1.148, 21.279], [1.158, 10.925, 19.472], [2.67, 6.07, 17.196], [6.399, 9.885, 17.252], [10.703, 2.117, 14.828], [9.913, 6.398, 21.275], [9.909, 9.119, 21.088], [4.661, 6.721, 23.089], [6.354, 0.586, 18.785], [8.16, 10.533, 21.575], [6.412, 2.624, 22.66], [4.509, 5.129, 19.385], [2.802, 10.685, 18.246], [9.843, 9.038, 15.073], [4.989, 7.56, 18.88], [2.912, 2.624, 22.659], [4.538, 10.637, 19.418], [2.91, 6.4, 21.274], [10.045, 2.462, 18.407], [6.956, 7.22, 17.237], [6.386, 6.124, 18.894], [8.162, 1.474, 23.095], [9.913, 7.866, 22.669], [1.162, 9.161, 23.045], [6.413, 7.869, 22.671], [1.264, 7.924, 19.283], [8.157, 9.16, 23.046], [5.932, 4.288, 13.764], [7.963, 6.809, 14.903], [5.161, 2.75, 12.567], [5.053, 8.153, 14.364], [2.844, 2.45, 18.556], [6.064, 4.814, 17.401], [6.62, 1.265, 12.128], [9.567, 10.094, 10.236], [9.054, 0.522, 11.119], [6.723, 5.351, 15.427], [5.114, 7.148, 15.3], [2.269, 10.369, 14.506], [0.43, 10.104, 10.043]]}, "run_times": ["melt and quench of 2 cells with the learned potential PET-MAD, 64 runs (156 atoms): 2,902 to 4,770 s each on 4 vCPUs (AMD EPYC).", "r²SCAN relaxation, 127 runs (156 atoms): 248 to 3,036 s each on 16 vCPUs (AMD EPYC, Intel Xeon).", "HSE06 single point, 4 runs (156 atoms): 382 to 562 s each on 16 vCPUs (AMD EPYC)."]}